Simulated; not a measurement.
{"material": "amorphous Co₆₅Fe₁₅B₁₃Ta₇", "nominal_atomic_percent": {"B": 13.0, "Co": 65.0, "Fe": 15.0, "Ta": 7.0}, "how_its_cells_were_made": "The learned potential PET-OMat-S 1.0 cooled 4 melts of about 100 atoms (starting temperature 2800 to 3200 K) at 76 to 87 K/ps, with its pressure corrected to DFT's, to 45% of their starting temperature, and then to 300 K in a few ps. VASP, in r²SCAN at one k-point, with collinear spin from a ferromagnetic start, then relaxed each glass's atoms and volume at 0 K. So fast a quench leaves more disorder than a real glass has, and the composition may really crystallise or unmix.", "cell": "Number 4 of 4. One cell's values scatter about the glass's.", "atoms_in_the_cell": {"B": 13, "Co": 66, "Fe": 15, "Ta": 7}, "structure": {"method": "A learned potential's quench, relaxed in r²SCAN by VASP.", "cubic_cell_side_angstrom": 10.294, "positions_angstrom": {"B": [[8.82, 2.72, 1.38], [7.93, 7.82, 6.6], [1.77, 9.25, 1.96], [3.26, 5.26, 9.49], [1.78, 1.4, 7.36], [3.57, 5.29, 1.08], [0.89, 0.56, 2.08], [1.96, 5.34, 2.23], [5.45, 1.13, 9.67], [3.52, 2.57, 4.56], [9.06, 7.39, 3.45], [8.34, 0.33, 3.75], [10.25, 6.7, 0.37]], "Co": [[5.59, 5.74, 1.85], [2.2, 6.49, 4.37], [8.05, 8.62, 4.77], [9.87, 9.08, 7.01], [0.02, 4.72, 1.05], [6.74, 6.39, 9.97], [9.83, 1.69, 3.18], [2.31, 0.67, 0.51], [6.96, 10.09, 9.56], [4.39, 3.95, 5.88], [7.35, 6.11, 7.6], [3.82, 0.45, 4.66], [3.16, 3.61, 8.37], [4.92, 2.0, 3.26], [1.56, 1.81, 4.93], [9.22, 3.25, 9.67], [0.47, 7.82, 9.08], [5.34, 8.51, 3.49], [0.35, 2.03, 0.89], [1.03, 3.52, 2.77], [2.74, 5.41, 6.81], [7.11, 4.21, 8.9], [4.07, 7.13, 6.35], [0.12, 5.6, 3.55], [5.43, 9.26, 5.8], [1.49, 9.97, 8.59], [8.74, 8.32, 0.45], [6.71, 4.09, 6.47], [8.12, 2.26, 5.17], [3.53, 1.78, 6.54], [5.38, 0.44, 7.78], [10.15, 3.45, 4.89], [4.37, 9.62, 9.91], [5.95, 3.48, 1.92], [7.58, 8.88, 2.5], [7.69, 4.44, 0.85], [9.88, 0.17, 5.02], [6.01, 0.35, 1.49], [3.51, 9.44, 7.28], [0.31, 9.62, 0.54], [2.56, 1.81, 2.7], [0.61, 5.48, 5.92], [9.65, 6.72, 7.27], [4.4, 6.8, 10.19], [6.3, 4.13, 4.16], [8.94, 5.84, 9.44], [1.03, 2.33, 8.98], [7.01, 2.2, 0.11], [2.28, 4.19, 4.66], [8.23, 8.21, 8.58], [1.63, 10.05, 6.13], [4.32, 2.01, 0.81], [3.72, 4.12, 2.71], [2.45, 8.56, 0.25], [7.39, 1.99, 2.81], [1.6, 7.67, 6.74], [5.81, 1.87, 5.76], [1.94, 6.24, 0.39], [10.06, 1.45, 6.92], [7.55, 2.0, 7.97], [1.44, 3.33, 6.76], [6.9, 6.74, 3.35], [1.66, 10.02, 3.77], [6.2, 6.98, 5.65], [3.38, 1.32, 8.87], [4.53, 5.92, 4.29]], "Fe": [[9.83, 9.34, 2.87], [3.15, 8.53, 4.78], [5.99, 8.28, 0.93], [8.59, 4.04, 3.08], [4.99, 5.47, 7.96], [8.51, 0.52, 1.35], [0.7, 7.37, 2.19], [8.58, 6.38, 1.74], [2.96, 7.39, 8.55], [5.04, 4.22, 10.18], [0.26, 7.95, 4.86], [2.34, 3.54, 0.51], [3.84, 10.03, 2.22], [5.32, 2.81, 8.11], [6.32, 0.28, 4.04]], "Ta": [[0.97, 5.13, 8.72], [9.29, 0.45, 9.09], [3.45, 7.33, 2.28], [9.17, 3.89, 7.25], [8.41, 5.81, 5.13], [5.77, 8.17, 8.22], [7.64, 10.26, 6.59]]}}, "density": {"method": "The volume that VASP's r²SCAN gave after the learned potential's quench.", "known_error": "Against 31 measured amorphous metals it was 3% high on average, and its root-mean-square error in a change was 9%.", "g_per_cm3": 9.34}}